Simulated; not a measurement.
{"formula": "KCuAsO4", "space_group": "I-4", "property": "magnetic ordering temperature, exchange couplings and magnons", "method": {"name": "r²SCAN+U (U = 3 eV on Cu) fit to collinear orders' energies, with a classical Monte Carlo", "program": "The DFT code and UppASD 6.0.2", "known_error": "Our tests had too few crystals with such spins to give its error."}, "notes": ["The couplings are from the energies of collinear orders, with the relaxed crystal held. 16 runs were made, in cells of up to 28 atoms. The k-meshes have 24 to 48 points.", "Without a U, this fit gave KCuF₃ five times its measured temperature, so with spins on Cu its temperatures may be far too high.", "The Curie–Weiss temperature is much rougher than an ordering temperature, and can have the wrong sign where couplings compete.", "A coupling's neighbours are the number of such pairs that an atom of its first site has, on average.", "With the same couplings, quantum spins S would have mean-field and Curie–Weiss temperatures (S + 1)/S times as large as these classical ones.", "With a U the couplings and magnons may still be too strong. Classical spins order too low, which can hide that in the temperature.", "The remaining notes are on the crystal's structure and ground state.", "In our tests on ten oxides and oxychlorides of divalent Cu, the gap in r²SCAN with a U missed measured ones by 0.4 eV on average, and was from 1.0 too narrow to 0.4 too wide.", "r²SCAN+U can choose the wrong magnetic order, or give one to a crystal that really has none."], "caution": "The crystal's structure or ground state is in some doubt; see the notes after the results.", "structure": {"cell": {"a": 5.808, "c": 6.652}, "sites": [["K", "2a", 0, 0, 0], ["Cu", "2b", 0, 0, 0.5], ["As", "2c", 0, 0.5, 0.25], ["O", "8g", 0.1182, 0.2852, 0.388]], "relaxed_in": "r²SCAN+U (U = 3 eV on Cu)", "starting_structure": "a calculated one from the Alexandria database"}, "values": {"curie_temperature_K": 7.3, "mean_field_temperature_K": 9.5, "curie_weiss_temperature_K": 9.5, "model_keeps_the_order": true, "magnon_bandwidth_meV": 9.9, "spin_wave_stiffness_meV_Å2": 23, "exchange_stiffness_pJ_per_m": 0.08, "mean_spins_with_what_they_induce_μB": {"Cu": 1.0}, "chief_couplings": [{"pair": "Cu–Cu", "distance_Å": 5.28, "neighbours": 8, "J_meV": 0.31}, {"pair": "Cu–Cu", "distance_Å": 5.81, "neighbours": 4, "J_meV": -0.01}]}, "ground_state": {"method": "r²SCAN+U", "program": "dft", "energy_above_hull_meV_per_atom": 73, "magnetic_order": "ferromagnetic"}, "notes_on_the_results": {"notes": ["They are fitted to E = −Σ J e·e over pairs of unit vectors, so a positive J favours parallel spins. There are 5 couplings, out to 8.8 Å, which take in those of longer bonds. Of the couplings, 3 are too small to tell from none, and taken as none. The fit misses the energies by 0.00 meV per spin, where those energies span 2.5 meV per spin.", "All of one atom's couplings add up to: Cu +2.45 meV.", "In the model this order is stable against every small turn, so no spiral, canting or other order lies lower.", "The magnons are from linear spin-wave theory without anisotropy. Their stiffness is the geometric mean of three principal values that run from 20 to 27 meV Å².", "The remaining notes are on the crystal's structure and ground state.", "The crystal lies 73 meV per atom above another structure of this formula, one from our own calculations in space group P-1."]}, "run_times": {"this_property": ["r²SCAN+U single point, 8 runs (spin-polarised): from 21 s (14 atoms, 48 k-points) to 74 s (28 atoms, 3×3×3 k-mesh) on 4 vCPUs (Intel Xeon), summing to 5.7 min.", "r²SCAN+U single point, 8 runs (28 atoms, spin-polarised): from 17 s (36 k-points) to 50 s (24 k-points) on 16 vCPUs (Intel Xeon), summing to 3.4 min.", "UppASD, classical Heisenberg Monte Carlo temperature scan with the model's ground state and spin waves (1 spin and 6 couplings per cell, supercells of some thousands of spins): 19 s on 16 vCPUs (AMD EPYC).", "Together these used 82 vCPU-minutes."]}}